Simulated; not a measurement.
{"series": "on bare Ge(100), with buckled dimers (p(2×2)): first MCl₄ dissociates at its bond to Cl; and in this step the fragment gives Cl to the face", "what_changes": "the central atom M", "about": "These values are gathered from the members' own records, and the series may have further members that aren't given here. A pair of members is compared in the methods that have both. The methods disagree on it if two put it in opposite orders, each by more than any stated margin, and it's otherwise too close to tell if one is within that margin. Signs are counted likewise. A percentage is null where the mean size is within the margin. Agreement between methods doesn't show that they're right.", "quantities": [{"quantity": "the barrier from the lowest earlier minimum on the surface to the saddle, in eV", "methods_and_checks": ["Plane-wave PAW DFT on slabs in the DFT code, with no zero-point terms. A learned potential proposed the structures, r²SCAN+rVV10 converged them, and any other method is a single point on those. This sort of step hasn't been checked against measurements. Where 17 of our saddles' energies from the gas were set against experiments, mostly for small molecules on silicon and metals, r²SCAN+rVV10 was off by 0.38 eV on average (70% of their mean size), and too low in 16. On the same structures the error was 0.30 eV (55%) in rev-vdW-DF2, 0.28 eV (51%) in RPBE. RPBE has no dispersion term, so can put a state that dispersion binds, as it does a large adsorbed molecule, far too high. The methods' agreement is therefore also counted without it."], "members": [{"member": "Hf", "note": "Its own record lists a doubt.", "r²SCAN+rVV10": 1.58, "HSE06-D3(BJ)": 1.74, "rev-vdW-DF2": 1.51, "RPBE": 1.56}, {"member": "Ti", "note": "Its own record lists a doubt.", "r²SCAN+rVV10": 1.38, "HSE06-D3(BJ)": 1.13, "rev-vdW-DF2": 1.61, "RPBE": 1.67}], "agreement": {"margin": 0.03, "all methods but RPBE": {"on_each_member's_sign": {"agree": 2, "disagree": 0}, "on_each_pair's_order": {"agree": 0, "disagree": 1}}, "all methods": {"on_each_member's_sign": {"agree": 2, "disagree": 0}, "on_each_pair's_order": {"agree": 0, "disagree": 1}}, "HSE06-D3(BJ) against r²SCAN+rVV10": {"on_each_member's_sign": {"agree": 2, "disagree": 0}, "on_each_pair's_order": {"agree": 1, "disagree": 0}, "mean_difference": -0.045, "mean_absolute_difference_as_percent_of_the_mean_size": 13.9, "mean_absolute_difference_in_changes_between_members_as_percent_of_their_mean_size": 205.0}, "rev-vdW-DF2 against r²SCAN+rVV10": {"on_each_member's_sign": {"agree": 2, "disagree": 0}, "on_each_pair's_order": {"agree": 0, "disagree": 1}, "mean_difference": 0.08, "mean_absolute_difference_as_percent_of_the_mean_size": 10.1, "mean_absolute_difference_in_changes_between_members_as_percent_of_their_mean_size": 150.0}, "RPBE against r²SCAN+rVV10": {"on_each_member's_sign": {"agree": 2, "disagree": 0}, "on_each_pair's_order": {"agree": 0, "disagree": 1}, "mean_difference": 0.135, "mean_absolute_difference_as_percent_of_the_mean_size": 10.5, "mean_absolute_difference_in_changes_between_members_as_percent_of_their_mean_size": 155.0}}}, {"quantity": "the largest rise on the whole way from the reactants to the products, any desorption included, in eV", "methods_and_checks": ["Plane-wave PAW DFT on slabs in the DFT code, with no zero-point terms. A learned potential proposed the structures, r²SCAN+rVV10 converged them, and any other method is a single point on those. This sort of step hasn't been checked against measurements. Where 17 of our saddles' energies from the gas were set against experiments, mostly for small molecules on silicon and metals, r²SCAN+rVV10 was off by 0.38 eV on average (70% of their mean size), and too low in 16. On the same structures the error was 0.30 eV (55%) in rev-vdW-DF2, 0.28 eV (51%) in RPBE. RPBE has no dispersion term, so can put a state that dispersion binds, as it does a large adsorbed molecule, far too high. The methods' agreement is therefore also counted without it."], "members": [{"member": "Hf", "note": "Its own record lists a doubt.", "r²SCAN+rVV10": 1.58, "HSE06-D3(BJ)": 1.74, "rev-vdW-DF2": 1.51, "RPBE": 1.56}, {"member": "Ti", "note": "Its own record lists a doubt.", "r²SCAN+rVV10": 1.38, "HSE06-D3(BJ)": 1.13, "rev-vdW-DF2": 1.61, "RPBE": 1.67}], "agreement": {"margin": 0.03, "all methods but RPBE": {"on_each_member's_sign": {"agree": 2, "disagree": 0}, "on_each_pair's_order": {"agree": 0, "disagree": 1}}, "all methods": {"on_each_member's_sign": {"agree": 2, "disagree": 0}, "on_each_pair's_order": {"agree": 0, "disagree": 1}}, "HSE06-D3(BJ) against r²SCAN+rVV10": {"on_each_member's_sign": {"agree": 2, "disagree": 0}, "on_each_pair's_order": {"agree": 1, "disagree": 0}, "mean_difference": -0.045, "mean_absolute_difference_as_percent_of_the_mean_size": 13.9, "mean_absolute_difference_in_changes_between_members_as_percent_of_their_mean_size": 205.0}, "rev-vdW-DF2 against r²SCAN+rVV10": {"on_each_member's_sign": {"agree": 2, "disagree": 0}, "on_each_pair's_order": {"agree": 0, "disagree": 1}, "mean_difference": 0.08, "mean_absolute_difference_as_percent_of_the_mean_size": 10.1, "mean_absolute_difference_in_changes_between_members_as_percent_of_their_mean_size": 150.0}, "RPBE against r²SCAN+rVV10": {"on_each_member's_sign": {"agree": 2, "disagree": 0}, "on_each_pair's_order": {"agree": 0, "disagree": 1}, "mean_difference": 0.135, "mean_absolute_difference_as_percent_of_the_mean_size": 10.5, "mean_absolute_difference_in_changes_between_members_as_percent_of_their_mean_size": 155.0}}}]}